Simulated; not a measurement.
{"property": "capture of carriers at a defect's level", "host": "Hf₀.₅Zr₀.₅O₂ in hafnia's polar orthorhombic form, with Hf and Zr in alternate (001) planes", "formula": "HfZrO4", "space_group": "Pc", "defect": "N on a site of O next to Ti on a site of Hf", "symbol": "N_O–Ti_Hf", "level": "(0/-1)", "lies_on": "site 2 of O's 4 kinds (2 Hf and 1 Zr at a mean 2.11 Å in the crystal)", "method": "Every value is calculated by DFT, and not measured, in our plane-wave PAW DFT code. Each is under its method's name: the screened hybrid HSE06; DD-r²SCAN, which is r²SCAN with a share of 1/ε∞ = 0.205 of unscreened exact exchange; the middle-range hybrid HISS; or plain r²SCAN, whose gap is too narrow. The cell has 144 sites, on r²SCAN's lattice, with one mean-value k-point and smooth cutoffs centred on 510 eV (HSE06 and HISS) and 540 eV (DD-r²SCAN and r²SCAN). Each charge's start came from a search of many sites, shapes and spins in r²SCAN and HSE06, on an earlier build. HSE06 relaxed those starts. To find two states that a downhill path joins, one charge's structure is then given the other charge and relaxed. Each method relaxed both states at those spins, and followed each along the line through the minima, with closed shells kept unpolarised. Lower electronic states were searched for at both minima's structures, and not at the other points. The points take a looser SCF tolerance than the default, which moved a test's energy by under 0.2 meV. Where the carrier leaves its orbital on the defect, the difference of the two curves is extended as a straight line. Levels have Kumagai and Oba's correction (Phys. Rev. B 89, 195205), and count from that method's own band edges. The ions beyond the cell are added, as a second vibration that a point charge displaces, to the relaxation energies, Huang–Rhys factors, light, barriers and cross-sections. Cross-sections follow Alkauskas, Yan and Van de Walle (Phys. Rev. B 90, 075202), on each method's anharmonic curves. All take HSE06's electron–phonon coupling with the bands within 26 meV of the edge, uncorrected for the cell's charge, and a point charge's Sommerfeld factor at HSE06's harmonic mean mass. That analysis is by our own code. There is no spin–orbit coupling, dispersion term, vibrational entropy or narrowing of the gap by vibrations.", "lab_check": {"result": "This kind missed most of the marks that were set before it was compared with measurements. Only its levels passed. The figures are HSE06's, mostly for Si, Ge and GaN, and no gate oxide or silicon nitride was checked.", "levels": "Passed in HSE06 and DD-r²SCAN, and missed in the other two. 55 of 57 were found, and missed by 0.13 eV on average (10% of the gap), and by up to 0.67. DD-r²SCAN's missed by 0.13, HISS's by 0.18 and r²SCAN's by 0.28. Differences within a host missed by 0.14 eV, which is 90% of their mean size, though those over 0.2 eV had the right sign in 93% of pairs. The only three in oxides (Ga₂O₃ and ZnO) were all about 0.4 eV too shallow (34 to 71% of their depth). HSE06's gaps of GaN and AlN are 8% too narrow, and the other hybrids' 5 to 16% too wide. Oxides' gaps may be further off.", "relaxation_energies": "Missed. 20 were too large by 0.17 eV on average (53% of the measured mean), as an offset and not a factor, and the other hybrids' were larger still. In GaN about 0.07 eV of that comes from how the measured ones are defined. Changes within a host were good to 28%, and those over 0.1 eV had the right sign in 96% of pairs. Ten phonon energies were 37% too low, largely as they leave out the ions beyond the cell.", "light": "Missed. All 16 energies were too low, by 0.45 eV on average (17%; DD-r²SCAN's missed by 12% and HISS's by 11%) and by up to 1.3 in ZnO, though changes over 0.2 eV within a host all had the right sign. Ten widths in GaN were within 11% on average, but their order was unreliable.", "cross_sections": "Missed badly. 30 of 44 got a value. The 16 that release under three times their relaxation energy were off by a median factor of 10, and by up to 10⁵. The other 14 were off by a median factor of about 6,000, and by up to 10¹⁰ or more, nearly all too low, as were all 7 at attractive centres.", "barriers": "Missed. The cross-sections' own had a value for only 11, which missed by 0.02 eV on average, or as much as their size. Of the 16 classical barriers on the curves, 8 were under 0.1 eV, and the rest were 0.12 to 2.3 eV. So a high barrier or a small cross-section here doesn't show that the real capture is slow."}, "known_error": "A random sample, of 69 levels of 25 defects, was repeated in HSE06 in a cell about twice as large, at one k-point. In gaps over 2 eV the levels moved by 0.3% of the gap on average, the relaxation energies by 1.5% of their mean and the barriers by 5% of theirs. In narrower gaps those were 1.3%, 7% and 27%, the last mostly in a few cases. Cross-sections typically moved under twofold, but at worst by over 10⁵ (in Ge). By the later, fuller set of those repeats, about one in nine distances between the minima, and one in seven Huang–Rhys factors, moved by 10% or more. Searching 26 crossings in all coordinates changed their barriers by about 20% of their mean, and lowered 5 by over 0.1 eV. In a small cell, VASP's HSE06 repeated 172 sums of the two relaxation energies to 0.3% of their mean in the wider gaps, and to 0.5% in the narrower. In one more it ended in another electronic state, and was 55% higher. A barrier that rests on an extended curve is rough. Searching 61 defects again, with three times the random moves, found a lower state at 7 of their 183 stable charges (4%).", "definitions": "Q is the mass-weighted distance along the straight line from the higher charge's minimum (x = 0) to the lower's (x = 1). A charge's relaxation energy is its energy at the other's structure above its own minimum. Its phonon energy is from the cell's curvature along Q about that minimum, and its Huang–Rhys factor counts the phonons in its relaxation. A barrier on the curves is the least classical energy at which the two states meet, with the carrier at its band's edge. Tunnelling or a crossing off the line can make a real activation energy far lower, and a repulsive centre's field adds to it. Marcus's is (released − λ)²/4λ, for the mean relaxation energy λ, where the two are within twofold. A capture is inverted if it releases more than the final charge's relaxation energy. Light's energies are vertical ones, between the level and that band's edge. They're given where they lie in the gap and both charges keep the carrier on the defect, and don't show that it glows. A width is at half height, for a Gaussian. It takes one vibration along the line for all those in the cell, and so is narrower than they would give wherever soft and stiff ones both take part. A cross-section is for direct capture by many phonons alone, into one final structure, and is the coefficient over √(3kT/m), with the density-of-states mass. It leaves out capture through excited or hydrogen-like states, other vibrations, Auger capture and light, so a real one can be far larger. The carrier is taken to be in its band, though many oxides trap holes by themselves. A host's atom between the sites, with an empty site beside it, has sometimes just swung aside by about 1 Å, with its bonds whole. A small v is a vacancy.", "notes_with_values_in_HSE06_unless_they_name_another_method": ["In this host HSE06 traps a hole with no defect, about 0.35 eV from its band's edge. So a defect binds one only by as much as its level is deeper than that.", "Some of these results are doubtful; see the notes after them."], "band_gap_eV": {"HSE06": 5.62, "DD-r²SCAN": 6.33, "HISS": 6.49, "r²SCAN": 4.47}, "level_above_valence_band_eV": {"HSE06": 2.05, "DD-r²SCAN": 2.51, "HISS": 2.71, "r²SCAN": 1.36}, "distance_between_the_minima_u½Å": {"HSE06": 2.46, "DD-r²SCAN": 2.47, "HISS": 2.47, "r²SCAN": 2.27}, "longest_move_of_an_atom_Å": {"HSE06": 0.23, "DD-r²SCAN": 0.23, "HISS": 0.23, "r²SCAN": 0.21}, "part_of_each_relaxation_energy_from_ions_beyond_the_cell_eV": 0.29, "states": [{"charge": 0, "net_spin_μB": 1, "structure_in_HSE06": "One N lies on a 3-fold site of O, with 1 Ti at 1.94 Å, 1 Hf at 2.26 Å, 1 Zr at 2.29 Å and 8 O at 2.61 to 2.91 Å. One Ti lies on a 7-fold site of Hf, with 1 N at 1.94 Å and 6 O at 2.02 to 2.32 Å. Those two atoms are 1.94 Å apart.", "relaxation_energy_eV": {"HSE06": 1.23, "DD-r²SCAN": 1.28, "HISS": 1.39, "r²SCAN": 1.08}, "phonon_energy_meV": {"HSE06": 36, "DD-r²SCAN": 37, "HISS": 39, "r²SCAN": 37}, "Huang_Rhys_factor": {"HSE06": 30.0, "DD-r²SCAN": 30.0, "HISS": 32.0, "r²SCAN": 25.0}}, {"charge": -1, "net_spin_μB": 0, "structure_in_HSE06": "One N lies on a 3-fold site of O, with 1 Ti at 1.77 Å, 1 Hf at 2.18 Å, 1 Zr at 2.19 Å and 3 O at 2.65 to 2.75 Å. One Ti lies on a 7-fold site of Hf, with 1 N at 1.77 Å and 6 O at 1.99 to 2.55 Å. Those two atoms are 1.77 Å apart.", "relaxation_energy_eV": {"HSE06": 1.28, "DD-r²SCAN": 1.32, "HISS": 1.41, "r²SCAN": 1.16}, "phonon_energy_meV": {"HSE06": 38, "DD-r²SCAN": 39, "HISS": 41, "r²SCAN": 39}, "Huang_Rhys_factor": {"HSE06": 29.0, "DD-r²SCAN": 30.0, "HISS": 31.0, "r²SCAN": 26.0}}], "electron_capture": {"reaction": "N_O–Ti_Hf(0) + e⁻ → N_O–Ti_Hf(-1)", "centre": "neutral", "energy_released_eV": {"HSE06": 3.57, "DD-r²SCAN": 3.82, "HISS": 3.78, "r²SCAN": 3.11}, "Marcus's_barrier_eV": {"HSE06": 1.06, "DD-r²SCAN": 1.22, "HISS": 1.01, "r²SCAN": 0.88}, "emitted_light_eV": {"HSE06": 2.28, "DD-r²SCAN": 2.5, "HISS": 2.37, "r²SCAN": 1.94}, "its_width_at_0_K_eV": {"HSE06": 0.57, "DD-r²SCAN": 0.58, "HISS": 0.6, "r²SCAN": 0.56}, "absorbed_light_that_frees_the_carrier_eV": {"HSE06": 4.8, "DD-r²SCAN": 5.11, "HISS": 5.17, "r²SCAN": 4.19}, "direct_multiphonon_cross_section_at_300_K_cm²": {"HSE06": "under 1e-24", "DD-r²SCAN": "under 1e-24", "HISS": "under 1e-24", "r²SCAN": 4.1e-23}, "in_HSE06": {"coupling_eV_per_u½Å": 0.014, "coupling_taken_at": "N_O–Ti_Hf(-1)", "Sommerfeld_factor_at_300_K": 1.0}}, "hole_capture": {"reaction": "N_O–Ti_Hf(-1) + h⁺ → N_O–Ti_Hf(0)", "centre": "attractive", "energy_released_eV": {"HSE06": 2.05, "DD-r²SCAN": 2.51, "HISS": 2.71, "r²SCAN": 1.36}, "barrier_rests_on_an_extended_curve_in": "DD-r²SCAN and r²SCAN", "barrier_on_the_curves_eV": {"r²SCAN": 0.02}, "Marcus's_barrier_eV": {"HSE06": 0.13, "DD-r²SCAN": 0.28, "HISS": 0.31, "r²SCAN": 0.01}, "emitted_light_eV": {"HSE06": 0.82, "DD-r²SCAN": 1.22, "HISS": 1.32, "r²SCAN": 0.28}, "its_width_at_0_K_eV": {"HSE06": 0.55, "DD-r²SCAN": 0.57, "HISS": 0.6}, "absorbed_light_that_frees_the_carrier_eV": {"HSE06": 3.34, "DD-r²SCAN": 3.83, "HISS": 4.13, "r²SCAN": 2.52}, "doubts_on_the_cross_section": "An attractive centre often captures much faster through its hydrogen-like states. A value over 1.7e-14 cm² passes what s-wave scattering allows at 300 K, so it only shows that the capture is very fast.", "direct_multiphonon_cross_section_at_300_K_cm²": {"HSE06": 7.3e-15, "DD-r²SCAN": 1.4e-16, "HISS": 9.9e-17, "r²SCAN": 1.8e-13}, "its_range_among_the_hybrids_in_decades": 1.9, "in_HSE06": {"coupling_eV_per_u½Å": 0.043, "coupling_taken_at": "N_O–Ti_Hf(0)", "Sommerfeld_factor_at_300_K": 9.0, "coefficient_at_300_K_cm³_per_s": 5.4e-08, "cross_section_cm²": {"150 K": 6.8e-15, "450 K": 9.9e-15}, "its_activation_energy_near_300_K_eV": 0.02}}, "agreement_between_methods": {"the_level_lies": {"in the gap's lower half": "HSE06, DD-r²SCAN, HISS and r²SCAN"}, "the_lower_barrier_on_the_curves_is": {"the hole's": "HSE06, DD-r²SCAN, HISS and r²SCAN"}, "the_electron's_capture_is": {"inverted": "HSE06, DD-r²SCAN, HISS and r²SCAN"}, "the_hole's_capture_is": {"inverted": "HSE06, DD-r²SCAN, HISS and r²SCAN"}, "range_of_λ_among_the_hybrids_as_percent_of_its_mean": 11}, "atoms_in_HSE06": {"orbital_that_takes_the_carrier": "By Löwdin's projections at x = 0.5 and one k-point, which can make like atoms differ, it has 60% on N1 (mostly p) and 12% on Ti1 (mostly d), and 1% on the half of the atoms that is furthest from the defect.", "bonds_and_near_distances_that_change_most_Å_from_0_to_-1": ["O6–Ti1 2.321 → 2.550", "O5–Ti1 2.188 → 2.403", "N1–Ti1 1.938 → 1.774", "O1–Ti1 2.016 → 2.160", "O2–Ti1 2.025 → 2.125", "Zr1–N1 2.288 → 2.192"], "columns": "atom | place at x = 0, in Å from the defect's middle | move to x = 1, in Å | moments at x = 0 and 1, in μB | Bader charges likewise", "nearest_atoms": ["N1 | -0.46 0.78 -0.36 | -0.02 0.03 0.00 | 0.73 0.00 | -1.19 -1.54", "Ti1 | 0.46 -0.78 0.36 | -0.04 0.22 -0.01 | 0.01 0.00 | 2.39 2.29", "O3 | 0.90 0.23 2.06 | 0.01 0.01 0.04 | 0.02 0.00 | -1.32 -1.33", "O5 | 1.67 -2.10 1.60 | 0.02 -0.03 0.04 | 0.00 0.00 | -1.36 -1.36", "Hf1 | -2.25 1.96 0.35 | 0.04 -0.04 -0.02 | 0.02 0.00 | 2.75 2.74", "Zr1 | 0.08 1.94 -2.25 | -0.01 -0.04 0.07 | 0.02 0.00 | 2.71 2.70", "O7 | -1.19 3.27 -0.94 | 0.00 0.02 0.01 | 0.01 0.00 | -1.39 -1.39", "O8 | -3.10 0.28 -0.41 | -0.07 -0.01 0.00 | 0.04 0.00 | -1.37 -1.38"]}, "curves_in_HSE06": {"columns": "x | Q in u½Å | the cell's energy in eV above its own minimum, of N_O–Ti_Hf(0) | of N_O–Ti_Hf(-1). Brackets mark a point that the curve leaves out, as one charge's electrons are changing their state there or before it, and a dash one that wasn't obtained.", "points": ["-1.60 | -3.93 | 2.617 | 6.315", "-1.19 | -2.93 | 1.412 | 4.538", "-0.79 | -1.94 | 0.607 | 3.071", "-0.38 | -0.95 | 0.142 | 1.874", "0.00 | 0.00 | 0.000 | 0.998", "0.25 | 0.61 | 0.059 | 0.570", "0.50 | 1.23 | 0.237 | 0.257", "0.75 | 1.84 | 0.532 | 0.066", "1.00 | 2.46 | 0.945 | 0.000", "1.37 | 3.36 | 1.751 | 0.148", "1.73 | 4.26 | (2.596) | 0.612", "2.10 | 5.16 | – | 1.413", "2.47 | 6.07 | – | 2.615"]}, "host_crystal": {"primitive_cell_Å": ["0.0000 5.0511 0.0000", "-0.0077 0.0000 5.0781", "5.2654 0.0000 -0.0080"], "supercell_matrix": [[-2, 1, -1], [1, -2, -1], [-1, -2, 1]], "nearest_image_Å": 12.5, "means_over_directions_in_r²SCAN": {"optical_permittivity": 4.88, "static_permittivity": 23.6, "mean_longitudinal_optical_phonon_meV": 83}, "masses_of_one_band_and_valley_in_HSE06": {"electron": {"density_of_states": 1.8, "harmonic_mean": 1.8}, "hole": {"density_of_states": 2.5, "harmonic_mean": 1.7}}}, "notes_on_the_results": {"notes_with_values_in_HSE06_unless_they_name_another_method": ["N_O–Ti_Hf(0) is never the lowest charge (a negative U), by at least 0.18 eV: +1 and -1 are equal at 2.14 eV from the valence band's edge, though their lowest states and its own aren't all on one kind of site.", "This N_O–Ti_Hf(-1) lies 0.09 eV above the lowest that was found at that charge, which lies on site 4 of O's 4 kinds (2 Hf and 2 Zr at a mean 2.19 Å in the crystal). The level between the two charges' lowest states, which needs a change of site, is at 1.96 eV from the valence band's edge."]}, "run_times": ["HSE06 relaxation and search for lower electronic states in our DFT code, 4 runs (144 atoms): 32 to 42 s each on one H100.", "HSE06 in our DFT code: both charges' relaxations, the points of both curves, and the searches for lower electronic states (144 atoms): 273 s on one H100.", "HSE06 relaxation of the perfect supercell, and band edges in the primitive cell, in our DFT code (144 atoms): 24 s on one H200.", "HSE06 electron–phonon couplings with the band edges in our DFT code (144 atoms): 139 s on one H100.", "DD-r²SCAN in our DFT code: both charges' relaxations, the points of both curves, and the searches for lower electronic states (144 atoms): 275 s on one H100.", "DD-r²SCAN relaxation of the perfect supercell, and band edges in the primitive cell, in our DFT code (144 atoms): 24 s on one H200.", "HISS in our DFT code: both charges' relaxations, the points of both curves, and the searches for lower electronic states (144 atoms): 329 s on one H100.", "HISS relaxation of the perfect supercell, and band edges in the primitive cell, in our DFT code (144 atoms): 34 s on one H200.", "r²SCAN in our DFT code: both charges' relaxations, the points of both curves, and the searches for lower electronic states (144 atoms): 862 s on 32 vCPUs (Intel Xeon 6975P-C).", "r²SCAN relaxation of the perfect supercell, and band edges in the primitive cell, in our DFT code (144 atoms): 17 s on 32 vCPUs (AMD EPYC)."]}